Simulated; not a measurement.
{"formula": "CsTaB2O6", "space_group": "Pmn2_1", "property": "Pockels effect", "method": {"name": "r²SCAN perturbation theory for χ⁽²⁾, the Raman tensors, the Born charges and the vibrations at Γ, in a clamped cell at 0 K and at low optical frequency", "program": "The DFT code, with our own scripts for combining those by Veithen, Gonze and Ghosez's formula", "known_error": "In our tests on ten bulk crystals with gaps over 1.5 eV in r²SCAN, a main entry was typically 16% from the measured one and 0.6 to 1.3 times it, but three or four times off against films of AlN and GaN, and other entries were rougher."}, "notes": ["r is in Voigt's notation, with x, y and z along a, b and c. Symmetry gives the entries that aren't listed, and all change sign in the inverted crystal.", "Each largest value is over all polarisations of the light and directions of the field. The field's sense, which isn't given, is the one that makes r positive, and its parts' signs follow that.", "A field E changes the refractive index n by −n³rE/2.", "The values leave out spin–orbit coupling.", "The remaining notes are on the crystal's structure and ground state.", "In a wide-gap oxide of Ti, V, Nb, Ta, Mo or W, the gap in r²SCAN is typically 0 to 15% below the measured edge of absorption, by our tests."], "structure": {"cell": {"a": 7.606, "b": 3.91, "c": 9.834}, "sites": [["Cs", "2a", 0, -0.0164, 0], ["Ta", "2a", 0, 0.5592, 0.3852], ["B", "4b", 0.1626, 0.4938, 0.6741], ["O", "2a", 0, 0.0382, 0.3827], ["O", "2a", 0, 0.4806, 0.7402], ["O", "4b", 0.1756, 0.5334, 0.5378], ["O", "4b", 0.1914, 0.5368, 0.2517]], "relaxed_in": "r²SCAN", "starting_structure": "a measured one from the Crystallography Open Database"}, "values": {"largest_r_pm_per_V": 1.97, "largest_n3r_pm_per_V": 11.5, "largest_n3r_over_the_permittivity_along_the_field_pm_per_V": 1.05, "of_the_largest_r": {"light_polarised": "along c", "field": "along c", "electrons_part_pm_per_V": 0.24, "ions_part_pm_per_V": 1.73, "clamped_permittivity_along_the_field": 10.9, "vibrations_that_give_most": [{"frequency_cm-1": 348, "part_pm_per_V": 0.68, "kinetic_energy": "97% on O"}, {"frequency_cm-1": 63, "part_pm_per_V": 0.57, "kinetic_energy": "71% on Cs and 18% on Ta"}, {"frequency_cm-1": 278, "part_pm_per_V": 0.23, "kinetic_energy": "61% on O and 33% on Ta"}]}, "r_pm_per_V": {"r33": -1.97, "r13": 1.19, "r51": -0.92, "r42": 0.61, "r23": 0.27}, "electrons_parts_pm_per_V": {"r33": -0.24, "r13": -0.08, "r51": -0.08, "r42": 0.07, "r23": 0.07}, "ions_parts_pm_per_V": {"r33": -1.73, "r13": 1.26, "r51": -0.85, "r42": 0.54, "r23": 0.2}, "refractive_indices_for_light_polarised": {"along a": 1.778, "along b": 1.797, "along c": 1.8}}, "ground_state": {"method": "r²SCAN", "program": "dft", "energy_above_hull_meV_per_atom": 0, "magnetic_order": "none"}, "notes_on_the_results": {"notes": ["The electrons' response keeps r²SCAN's own gap, which is about 4.0 eV on its k-mesh, though a mesh can miss the band edges. The cell is clamped, as above its acoustic resonances, so the part that a piezoelectric strain adds is left out.", "The product n³r is largest for about the same light and field as r.", "The ratio of n³r to the clamped permittivity along the field is largest for about the same light and field as r."]}, "run_times": {"this_property": ["r²SCAN DFPT Raman tensors and χ⁽²⁾ with their ground state (20 atoms, 16 k-points, 96-point k-mesh for the density and further k-points of its own for the field's response): 77 s on 16 vCPUs (AMD EPYC).", "r²SCAN DFPT Γ-point phonons, permittivity and Born charges with their ground state (20 atoms, 36 k-points, further k-points of its own for the field's response): 64 s on 16 vCPUs (AMD EPYC).", "Together these used 38 vCPU-minutes."]}}